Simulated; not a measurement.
{"formula": "La2NTeF", "space_group": "I-4m2", "property": "shifts of the vibrations at Γ with pressure", "method": {"name": "harmonic modes at Γ, from force constants by perturbation theory in r²SCAN, in cells with 2% less and more volume, with the shape and atoms relaxed", "program": "The DFT code, with our own scripts for the modes and their slopes", "known_error": "In our tests on 14 insulators without moments, half of 62 measured slopes, all under 10 cm⁻¹ per GPa, were met within 0.4, and nine in ten within 1.1."}, "notes": ["A Grüneisen parameter is −d ln ν/d ln V, and a slope is that times the frequency over the bulk modulus, both at zero pressure and 0 K.", "In our tests, two codes' Grüneisen parameters differed by up to 0.15 for lines above 170 cm⁻¹, and mostly by up to 0.4 for those from 90 to 150, and none under 90 was compared. For a line near 90 cm⁻¹ that pressure softens fast, they were −5.9 and −4.4.", "Polar modes are taken at their transverse frequencies.", "The values leave out spin–orbit coupling.", "The remaining notes are on the crystal's structure and ground state.", "The gap in r²SCAN is typically 20 to 30% too narrow, by our tests.", "With spin–orbit coupling a gap in r²SCAN is usually too narrow, so it needn't be nearer the real one than the gap without."], "values": {"highest_mode_slope_cm-1_per_GPa": 4.3, "highest_mode_gruneisen_parameter": 0.67, "least_gruneisen_parameter_of_modes_from_50_cm-1": 0.67, "modes": [{"frequency_cm-1": 66, "symmetry": "E", "allowed_in": "Raman and infrared", "gruneisen_parameter": 5.0, "slope_cm-1_per_GPa": 5.0, "kinetic_energy_and_motion": "Te 54%, La 46%"}, {"frequency_cm-1": 92, "symmetry": "B2", "allowed_in": "Raman and infrared", "gruneisen_parameter": 2.9, "slope_cm-1_per_GPa": 4.0, "kinetic_energy_and_motion": "Te 70%, La 30%"}, {"frequency_cm-1": 92, "symmetry": "E", "allowed_in": "Raman and infrared", "gruneisen_parameter": 2.3, "slope_cm-1_per_GPa": 3.2, "kinetic_energy_and_motion": "La 76%, Te 17%"}, {"frequency_cm-1": 187, "symmetry": "A1", "allowed_in": "Raman", "gruneisen_parameter": 0.85, "slope_cm-1_per_GPa": 2.4, "kinetic_energy_and_motion": "La 100%"}, {"frequency_cm-1": 260, "symmetry": "B2", "allowed_in": "Raman and infrared", "gruneisen_parameter": 1.12, "slope_cm-1_per_GPa": 4.4, "kinetic_energy_and_motion": "F 90%; stretches La–F"}, {"frequency_cm-1": 284, "symmetry": "E", "allowed_in": "Raman and infrared", "gruneisen_parameter": 1.38, "slope_cm-1_per_GPa": 5.9, "kinetic_energy_and_motion": "N 51%, F 35%; stretches La–N and La–F"}, {"frequency_cm-1": 397, "symmetry": "E", "allowed_in": "Raman and infrared", "gruneisen_parameter": 1.01, "slope_cm-1_per_GPa": 6.0, "kinetic_energy_and_motion": "F 56%, N 43%; stretches La–F and La–N"}, {"frequency_cm-1": 423, "symmetry": "B2", "allowed_in": "Raman and infrared", "gruneisen_parameter": 0.67, "slope_cm-1_per_GPa": 4.3, "kinetic_energy_and_motion": "N 89%; stretches La–N"}], "bulk_modulus_GPa": 67, "percent_change_of_axes_for_1_percent_of_volume": {"a": 0.28, "c": 0.45}}, "structure": {"cell": {"a": 4.139, "c": 13.339}, "sites": [["La", "4e", 0, 0, 0.3449], ["N", "2c", 0, 0.5, 0.25], ["Te", "2a", 0, 0, 0], ["F", "2d", 0, 0.5, 0.75]], "relaxed_in": "r²SCAN", "starting_structure": "a calculated one from the Alexandria database"}, "ground_state": {"method": "r²SCAN", "program": "dft", "energy_above_hull_meV_per_atom": 79, "magnetic_order": "none"}, "notes_on_the_results": {"notes": ["A separate calculation of its harmonic spectrum, by frozen waves, found no imaginary mode at its own wavevectors.", "The remaining notes are on the crystal's structure and ground state.", "The crystal lies 79 meV per atom above another structure of this formula, one from our own calculations in space group Cmme."]}, "run_times": {"this_property": ["r²SCAN relaxation in a fixed cell, 5 runs (5 atoms, 400 k-points): from 15 s (1 step) to 29 s (3 steps) on 4 vCPUs (AMD EPYC), summing to 1.7 min.", "r²SCAN DFPT Γ-point phonons with their ground state, 3 runs (5 atoms, 147 k-points): 21 to 41 s each on 4 vCPUs (Intel Xeon), summing to 1.7 min.", "Together these used 14 vCPU-minutes."]}}